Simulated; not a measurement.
{"formula": "RbI", "space_group": "Fm-3m", "property": "relaxed structure and ground state", "method": {"name": "r²SCAN+D3", "program": "dft", "in_general": "The crystal is relaxed with density functional theory in a plane-wave PAW code, using r²SCAN+D3, with spin. That is r²SCAN, a meta-GGA functional, with the D3(BJ) correction for dispersion forces. DFT starts from a learned potential's guess (PET-MAD or PET-OMat) where that lies near the starting structure, and from the starting structure too where the guess goes far. A few collinear magnetic orders are tried wherever a moment survives, and the relaxation keeps the starting symmetry unless such an order lowers it. All this is at 0 K, for perfectly ordered crystals, without zero-point energy, spin–orbit coupling or a Hubbard U. D3 adds an attraction between pairs of atoms, whose strength goes by their elements and their numbers of neighbours. It is used with Becke–Johnson damping and without its three-body term. D4 has one, but its pair terms differ too, since they depend on charges and have other fitted numbers. In the binding between layers, chains or molecules, that difference outweighed the triples in about half of 38 crystals that we compared. For some elements the pairs' strength can change abruptly with the number of neighbours, which put steps of up to 75 meV per atom in the energies of their measured crystals as we scaled the cells. Such steps turned up with Cr, Mn, Fe, Co, Ni, Ge, Mo, Tc, Ru, Pd, In, Sn, W, Re, Tl and Pb, though seldom with some of them.", "caveats": ["Spin–orbit coupling, which is left out, may narrow this gap. In our tests on 207 iodides, pooled over methods from PBE and r²SCAN to hybrids and G₀W₀, it took 0.2 eV off the gap in the median, and up to 0.5."]}, "structure": {"cell": {"a": 7.327}, "sites": [["Rb", "4a", 0, 0, 0], ["I", "4b", 0.5, 0.5, 0.5]], "relaxed_in": "r²SCAN+D3", "starting_structure": "a measured one from the Crystallography Open Database", "before_relaxation": {"space_group": "Fm-3m", "cell": {"a": 7.329}, "sites": [["Rb", "4a", 0, 0, 0], ["I", "4b", 0.5, 0.5, 0.5]]}}, "values": {"volume_Å3_per_atom": 49.16, "density_g_per_cm3": 3.59, "formation_energy_eV_per_atom": -1.735, "band_gap_eV": 4.52, "least_direct_gap_eV": 4.52, "magnetic_order": "none"}, "measured": ["Measured at an unlisted temperature: a = 7.342 Å (Wyckoff, Crystal Structures, volume 1, 1963; COD 9008710). The relaxed volume is 0.6% smaller.", "The calculation began from the structure of COD 9009738 (the Crystallography Open Database).", "That cell is probably in kX units, and so 0.2% too short, which makes its volume 0.6% too small."], "notes_on_the_results": {"notes": ["Relaxed RbI: space group Fm-3m, 2 atoms in the primitive cell, 49.16 Å³ per atom, 3.59 g/cm³", "Neighbours: Rb has 6 I at 3.66 Å [RbI₆ octahedron]. I has 6 Rb at 3.66 Å.", "Formation energy: −1.735 eV per atom, from bcc Rb (space group Im-3m) and solid I₂ (space group Cmce).", "Magnetism: no moments survive from a start with parallel spins.", "Band gap (r²SCAN+D3): 4.52 eV, direct, at Γ. Spin–orbit coupling, which is left out, may narrow this gap. In our tests on 207 iodides, pooled over methods from PBE and r²SCAN to hybrids and G₀W₀, it took 0.2 eV off the gap in the median, and up to 0.5."]}, "run_times": {"this_calculation": ["r²SCAN+D3 single point (2 atoms, 5×5×5 k-mesh, spin-polarised): 7 s on 4 vCPUs (Intel Xeon).", "r²SCAN+D3 relaxation, 2 runs (2 atoms): 9 s (7×7×7 k-mesh, 2 steps) and 10 s (5×5×5 k-mesh, 5 steps) on 4 vCPUs (Intel Xeon).", "r²SCAN+D3 single point with band energies, 2 runs (2 atoms, 5×5×5 k-mesh): 4 s (bands at 29 k-points) and 8 s (bands at 2 k-points) on 4 vCPUs (Intel Xeon).", "s-dftd3, D3 dispersion energies at several volumes (2 atoms): 1 s on 4 vCPUs (AMD EPYC).", "Together these used 2.6 vCPU-minutes."]}}